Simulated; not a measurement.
{"formula": "Hf3Ni2Cu3", "space_group": "P-62m", "property": "optical response and colour of a metal", "method": {"name": "r²SCAN", "program": "dft", "known_error": "In our tests on 21 metals, its reflectance near 633 nm missed the measured one by 4 percentage points in the median, but by 19 to 28 in copper, TiN and AuAl₂, and in an earlier test by 38 in VN."}, "notes": ["The spectrum is that of independent particles, without local fields or spin–orbit coupling. The free electrons' damping isn't calculated, but taken as 0.1 eV. The transitions between bands are smeared by 0.1 eV, and their lifetimes, which would smooth peaks and dips, are left out.", "A reflectance is a flat surface's at normal incidence, and the colour is that of its mirror reflection in daylight. They and ε are means over polarisations. The film is free-standing and has that mean ε, and the sunlight is AM1.5G. The sphere is far smaller than the wavelength, and a value for a range is a mean over photon energy. The dip is the lowest clear local minimum from 390 to 750 nm, and its place is only rough.", "r²SCAN puts the filled d bands of Cu too high, so any transitions from them begin too low, in a true metal by some tenths of an eV.", "The lowest plasmon is taken as the first energy at which ε₁ rises through zero with an ε₂ under 2, or under 5 if that zero is sharp. The strongest peak of energy loss can lie far higher. Over 8 eV ε₁ often grazes zero, so the plasmon can be many eV wide, and another zero could have counted. Its energy hasn't been tested against measurement."], "values": {"unscreened_plasma_energy_of_free_electrons_eV": 3.75, "least_unscreened_plasma_energy_over_polarisations_eV": 2.86, "polarisation_of_plasmon_and_onset": "along c", "lowest_plasmon_eV": 15.72, "interband_onset_eV": null, "reflectance_percent": {"450 nm": 53, "550 nm": 49, "633 nm": 51, "650 nm": 53}, "permittivity_at_633_nm": {"ε1": -0.82, "ε2": 15}, "dip_in_reflectance": {"wavelength_nm": 520, "reflectance_percent": 48}, "interband_ε2": {"0.5 eV": 72, "0.75 eV": 60, "1 eV": 51, "1.25 eV": 34, "1.5 eV": 26, "2 eV": 15, "3 eV": 16, "5 eV": 8.4}, "plasmonic_quality_−ε1/ε2_at_633_nm": 0.05, "colour_CIELAB": {"L*": 76, "a*": 4, "b*": -3, "C*": 4}, "sunlight_absorbed_by_an_opaque_piece_percent": 40, "daylight_through_a_10_nm_film_percent": 27, "width_of_hyperbolic_range_eV": 0.0, "absorption_of_a_small_sphere_in_water_um2_per_um3": {"400 to 700 nm": 15, "700 to 1350 nm": 4.7}, "mean_interband_ε2_from_800_to_2500_nm": 47}, "structure": {"cell": {"a": 6.577, "c": 3.276}, "sites": [["Hf", "3f", 0.4035, 0, 0], ["Ni", "2d", "1/3", "2/3", 0.5], ["Cu", "3g", 0.7692, 0, 0.5]], "relaxed_in": "r²SCAN", "starting_structure": "a calculated one from the Alexandria database"}, "ground_state": {"method": "r²SCAN", "program": "dft", "energy_above_hull_meV_per_atom": 61, "magnetic_order": "none"}, "notes_on_the_results": {"notes": ["The free electrons' plasma energy is 3.75 eV (2.9 across c and 5.1 along c). The plasmon is given for light polarised along c, where the crystal conducts best. That polarisation's ε₁ first rises through zero at 2.28 eV, but with an ε₂ of 13 that is too damped to count as a plasmon. The lowest zero that is sharp, or has little loss, is the plasmon at 15.72 eV.", "Up to 8 eV, the mean ε₂ of the transitions between bands has a local peak of 5.3 at 7.4 eV. For light polarised along c, the ε₂ of the transitions between bands is already over 1 at 0.3 eV, the lowest energy that is looked at, so no onset is given. A clear window, in which it stays under 1 just above the plasmon, is looked for only where the plasmon lies under 5 eV.", "At 633 nm, by axis, ε is 1.1 + 16i across c and −4.7 + 14i along c. Depending on the polarisation, it reflects 49% across c and 55% along c, a contrast of 6 points.", "The absorption of a small sphere of it in water has no strong, clear peak between 0.5 and 5 eV, but rises to 59 μm² per μm³ by 5 eV. The sphere's plasmon needs ε₁ near −3.5 and a small ε₂.", "From 0.33 eV to 0.99 eV, ε₁ is negative for one polarisation and positive for another, and that is the widest of several such stretches. But to count as hyperbolic it has to be larger in size than ε₂ in both, and no such range is 0.05 eV wide. Within that stretch it comes nearest at 0.44 eV, where ε is 17 + 83i across c and −96 + 104i along c."]}, "run_times": {"this_property": ["r²SCAN single point with independent-particle optics (8 atoms, 637 k-points, 151 bands, k·p interpolation between the k-points): 1.9 min on 4 vCPUs (AMD EPYC)."]}}